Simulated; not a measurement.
{"formula": "LaTa3O9", "space_group": "Pnma", "property": "phonon spectrum", "method": {"name": "harmonic phonons by finite displacements in r²SCAN", "program": "The DFT code for the forces and phonopy 4.13 for the interpolation, with our own scripts for the force constants and sums", "known_error": "In our tests of r²SCAN on insulators without moments, the highest optical frequency at Γ, without any longitudinal shift, was typically 1.3% from the measured one (91 crystals) and the entropy at 298 K 1.2% (62), with nine in ten within about 6 and 4%, but one soft polar mode was 30% too low."}, "notes": ["The force constants are from frozen waves at 8 distinct wavevectors, on a superlattice that is at least 13 Å across.", "The LO–TO splitting is from Born charges and ε∞ found by perturbation theory with r²SCAN.", "The sums over the modes are given whether or not the crystal survives to each temperature, and leave out anharmonicity and thermal expansion.", "An instability between the calculated wavevectors could be missed, as could a weak one to a uniform strain.", "The Debye temperature is that of a Debye spectrum with the same mean frequency, and can lie far from the usual one, which rests on the sound waves.", "The dispersion's lines are in the reciprocal axes of the conventional cell, and run from Γ up to the wave that doubles the primitive cell. A point with * is interpolated, which is least sure for the lowest branches, and can make a real mode imaginary. At ζ = 0 the longitudinal modes have their shift for that direction. Only the lowest and the highest modes are listed, and … stands for the rest.", "Wavevectors q are in the reciprocal axes of the conventional cell.", "The values leave out spin–orbit coupling.", "The remaining notes are on the crystal's structure and ground state.", "In a wide-gap oxide of Ti, V, Nb, Ta, Mo or W, the gap in r²SCAN is typically 0 to 15% below the measured edge of absorption, by our tests."], "structure": {"cell": {"a": 6.589, "b": 7.685, "c": 12.528}, "sites": [["La", "4c", 0.0486, 0.25, 0.5231], ["Ta", "4a", 0, 0, 0], ["Ta", "8d", 0.2188, 0.0022, 0.2836], ["O", "4c", 0.1918, 0.25, 0.3186], ["O", "4c", 0.2938, 0.25, 0.7959], ["O", "4c", 0.4364, 0.25, 0.5204], ["O", "8d", 0.0271, 0.0327, 0.1565], ["O", "8d", 0.0899, 0.017, 0.6657], ["O", "8d", 0.2165, 0.5278, 0.4568]], "relaxed_in": "r²SCAN", "starting_structure": "a measured one from the Crystallography Open Database"}, "values": {"has_imaginary_modes": false, "highest_frequency_cm-1": 906, "optical_frequencies_at_gamma_cm-1": [12, 14, 22, 61, 63, 68, 75, 77, 79, 81, 83, 85, 91, 94, 99, 106, 108, 109, 114, 118, 130, 134, 134, 138, 142, 147, 147, 154, 157, 159, 162, 178, 183, 183, 184, 188, 188, 192, 198, 198, 199, 203, 203, 204, 211, 211, 216, 219, 222, 225, 232, 233, 236, 242, 243, 244, 257, 260, 266, 271, 278, 281, 283, 292, 296, 297, 298, 298, 303, 304, 306, 306, 313, 318, 322, 323, 328, 331, 332, 333, 337, 340, 348, 351, 361, 362, 364, 369, 377, 378, 384, 388, 389, 390, 393, 393, 410, 411, 412, 420, 424, 427, 431, 436, 447, 465, 469, 472, 472, 475, 481, 488, 495, 496, 521, 529, 530, 537, 541, 542, 551, 552, 554, 568, 571, 572, 578, 579, 583, 602, 613, 618, 637, 642, 646, 653, 676, 687, 692, 692, 694, 729, 749, 770, 792, 826, 844, 869, 875, 889, 900, 902, 906], "frequencies_at_zone_boundary_cm-1": {"q = (0, 0, 1/2)": [12, 12, 42, 42, 42, 42, 52, 52, 73, 73, 84, 84, 84, 84, 88, 88, 95, 95, 103, 103, 112, 112, 122, 122, 132, 132, 134, 134, 145, 145, 156, 156, 166, 166, 178, 178, 183, 183, 188, 188, 200, 200, 202, 202, 207, 207, 211, 211, 217, 217, 223, 223, 232, 232, 239, 239, 252, 252, 261, 261, 261, 261, 264, 264, 280, 280, 295, 295, 296, 296, 308, 308, 309, 309, 316, 316, 319, 319, 322, 322, 333, 333, 346, 346, 354, 354, 361, 361, 362, 362, 368, 368, 372, 372, 386, 386, 399, 399, 403, 403, 415, 415, 420, 420, 438, 438, 465, 465, 469, 469, 472, 472, 484, 484, 496, 496, 516, 516, 534, 534, 542, 542, 550, 550, 556, 556, 573, 573, 573, 573, 590, 590, 604, 604, 622, 622, 643, 643, 682, 682, 686, 686, 691, 691, 757, 757, 799, 799, 837, 837, 871, 871, 895, 895, 905, 905], "q = (1/2, 0, 1/2)": [18, 18, 60, 60, 67, 67, 73, 73, 73, 73, 79, 79, 80, 80, 108, 108, 115, 115, 116, 116, 117, 117, 124, 124, 134, 134, 138, 138, 143, 143, 145, 145, 160, 160, 161, 161, 184, 184, 185, 185, 186, 186, 195, 195, 203, 203, 213, 213, 219, 219, 225, 225, 243, 243, 243, 243, 247, 247, 247, 247, 270, 270, 274, 274, 275, 275, 282, 282, 288, 288, 297, 297, 299, 299, 313, 313, 315, 315, 319, 319, 334, 334, 335, 335, 337, 337, 357, 357, 363, 363, 371, 371, 383, 383, 385, 385, 390, 390, 407, 407, 411, 411, 433, 433, 440, 440, 446, 446, 464, 464, 494, 494, 510, 510, 516, 516, 522, 522, 529, 529, 539, 539, 544, 544, 560, 560, 578, 578, 585, 585, 591, 591, 614, 614, 646, 646, 676, 676, 684, 684, 686, 686, 690, 690, 707, 707, 792, 792, 842, 842, 877, 877, 888, 888, 899, 899], "q = (1/2, 0, 0)": [19, 19, 57, 57, 71, 71, 75, 75, 75, 75, 84, 84, 91, 91, 103, 103, 105, 105, 117, 117, 117, 117, 121, 121, 136, 136, 137, 137, 145, 145, 149, 149, 151, 151, 163, 163, 172, 172, 182, 182, 192, 192, 196, 196, 209, 209, 214, 214, 215, 215, 227, 227, 240, 240, 243, 243, 247, 247, 249, 249, 271, 271, 274, 274, 275, 275, 284, 284, 289, 289, 290, 290, 303, 303, 310, 310, 326, 326, 327, 327, 331, 331, 340, 340, 345, 345, 358, 358, 359, 359, 363, 363, 376, 376, 384, 384, 397, 397, 404, 404, 411, 411, 418, 418, 439, 439, 441, 441, 470, 470, 502, 502, 509, 509, 510, 510, 522, 522, 535, 535, 538, 538, 541, 541, 560, 560, 575, 575, 580, 580, 595, 595, 626, 626, 641, 641, 665, 665, 680, 680, 687, 687, 696, 696, 721, 721, 784, 784, 842, 842, 877, 877, 887, 887, 900, 900], "q = (0, 1/2, 0)": [47, 47, 61, 61, 64, 64, 72, 72, 90, 90, 100, 100, 105, 105, 110, 110, 121, 121, 122, 122, 127, 127, 140, 140, 150, 150, 158, 158, 165, 165, 167, 167, 172, 172, 176, 176, 177, 177, 180, 180, 187, 187, 191, 191, 208, 208, 212, 212, 216, 216, 220, 220, 220, 220, 225, 225, 242, 242, 248, 248, 252, 252, 258, 258, 270, 270, 279, 279, 287, 287, 298, 298, 301, 301, 307, 307, 319, 319, 329, 329, 345, 345, 345, 345, 355, 355, 357, 357, 372, 372, 380, 380, 394, 394, 394, 394, 405, 405, 406, 406, 412, 412, 430, 430, 440, 440, 449, 449, 453, 453, 457, 457, 463, 463, 489, 489, 514, 514, 534, 534, 544, 544, 556, 556, 561, 561, 600, 600, 604, 604, 623, 623, 632, 632, 647, 647, 667, 667, 673, 673, 694, 694, 707, 707, 809, 809, 829, 829, 845, 845, 858, 858, 873, 873, 889, 889], "q = (0, 1/2, 1/2)": [61, 61, 70, 70, 75, 75, 76, 76, 85, 85, 88, 88, 101, 101, 113, 113, 121, 121, 124, 124, 134, 134, 134, 134, 145, 145, 157, 157, 162, 162, 166, 166, 166, 166, 179, 179, 181, 181, 185, 185, 185, 185, 194, 194, 209, 209, 210, 210, 211, 211, 217, 217, 222, 222, 234, 234, 239, 239, 252, 252, 255, 255, 262, 262, 269, 269, 273, 273, 286, 286, 298, 298, 304, 304, 310, 310, 317, 317, 324, 324, 338, 338, 352, 352, 361, 361, 368, 368, 370, 370, 380, 380, 389, 389, 390, 390, 396, 396, 407, 407, 409, 409, 427, 427, 442, 442, 447, 447, 454, 454, 458, 458, 480, 480, 500, 500, 506, 506, 517, 517, 549, 549, 554, 554, 573, 573, 593, 593, 608, 608, 620, 620, 633, 633, 636, 636, 676, 676, 679, 679, 697, 697, 698, 698, 808, 808, 827, 827, 848, 848, 864, 864, 871, 871, 883, 883], "q = (1/2, 1/2, 1/2)": [67, 67, 67, 67, 73, 73, 73, 73, 99, 99, 99, 99, 117, 117, 117, 117, 122, 122, 122, 122, 134, 134, 134, 134, 150, 150, 150, 150, 158, 158, 158, 158, 181, 181, 181, 181, 184, 184, 184, 184, 190, 190, 190, 190, 205, 205, 205, 205, 221, 221, 221, 221, 225, 225, 225, 225, 250, 250, 250, 250, 255, 255, 255, 255, 275, 275, 275, 275, 287, 287, 287, 287, 294, 294, 294, 294, 313, 313, 313, 313, 334, 334, 334, 334, 343, 343, 343, 343, 361, 361, 361, 361, 404, 404, 404, 404, 406, 406, 406, 406, 424, 424, 424, 424, 441, 441, 441, 441, 460, 460, 460, 460, 515, 515, 515, 515, 531, 531, 531, 531, 545, 545, 545, 545, 586, 586, 586, 586, 625, 625, 625, 625, 630, 630, 630, 630, 676, 676, 676, 676, 699, 699, 699, 699, 813, 813, 813, 813, 844, 844, 844, 844, 871, 871, 871, 871], "q = (1/2, 1/2, 0)": [67, 67, 67, 67, 82, 82, 82, 82, 97, 97, 97, 97, 112, 112, 112, 112, 125, 125, 125, 125, 131, 131, 131, 131, 150, 150, 150, 150, 159, 159, 159, 159, 175, 175, 175, 175, 184, 184, 184, 184, 191, 191, 191, 191, 206, 206, 206, 206, 221, 221, 221, 221, 227, 227, 227, 227, 250, 250, 250, 250, 258, 258, 258, 258, 276, 276, 276, 276, 285, 285, 285, 285, 295, 295, 295, 295, 317, 317, 317, 317, 330, 330, 330, 330, 351, 351, 351, 351, 363, 363, 363, 363, 390, 390, 390, 390, 408, 408, 408, 408, 419, 419, 419, 419, 442, 442, 442, 442, 465, 465, 465, 465, 517, 517, 517, 517, 528, 528, 528, 528, 547, 547, 547, 547, 580, 580, 580, 580, 624, 624, 624, 624, 644, 644, 644, 644, 662, 662, 662, 662, 703, 703, 703, 703, 816, 816, 816, 816, 840, 840, 840, 840, 871, 871, 871, 871]}, "dispersion_cm-1": {"(ζ, 0, 0)": {"ζ = 0": [0, 0, 0, 12, 14, 22, 61, 63, 68, 75, 77, 79, 81, 83, 85, 91, 94, "…", 875, 889, 900, 902, 906], "ζ = 1/4*": [15, 17, 38, 43, 48, 59, 66, 69, 75, 76, 83, 83, 87, 87, 93, "…", 878, 886, 899, 900, 900], "ζ = 1/2": [19, 19, 57, 57, 71, 71, 75, 75, 75, 75, 84, 84, 91, 91, 103, 103, 105, 105, 117, 117, 117, 117, 121, 121, 136, 136, 137, 137, 145, 145, "…", 784, 784, 842, 842, 877, 877, 887, 887, 900, 900]}, "(0, ζ, 0)": {"ζ = 0": [0, 0, 0, 14, 22, 44, 61, 63, 68, 75, 77, 79, 82, 83, 85, 91, 94, "…", 875, 889, 900, 906, 906], "ζ = 1/4*": [29, 35, 41, 57, 65, 69, 75, 75, 78, 83, 87, 88, 90, 95, 100, "…", 861, 881, 894, 899, 901], "ζ = 1/2": [47, 47, 61, 61, 64, 64, 72, 72, 90, 90, 100, 100, 105, 105, 110, 110, 121, 121, 122, 122, 127, 127, 140, 140, 150, 150, 158, 158, 165, 165, "…", 829, 829, 845, 845, 858, 858, 873, 873, 889, 889]}, "(0, 0, ζ)": {"ζ = 0": [0, 0, 0, 12, 14, 29, 61, 63, 68, 75, 77, 79, 81, 83, 85, 91, 94, "…", 875, 889, 900, 902, 906], "ζ = 1/4*": [10, 13, 23, 23, 33, 41, 56, 62, 64, 72, 79, 80, 82, 86, 90, "…", 873, 891, 899, 903, 906], "ζ = 1/2": [12, 12, 42, 42, 42, 42, 52, 52, 73, 73, 84, 84, 85, 85, 88, 88, 95, 95, 103, 103, 112, 112, 122, 122, 132, 132, 134, 134, 145, 145, "…", 799, 799, 837, 837, 871, 871, 895, 895, 905, 905]}}, "density_of_states": {"bin_width_cm-1": 50, "percent_of_modes": [1, 8, 10, 9, 10, 9, 9, 7, 7, 4, 6, 5, 4, 4, 1, 1, 2, 4, 0]}, "mean_frequency_cm-1": 364, "mean_frequency_by_element_cm-1": {"La": 129, "Ta": 181, "O": 452}, "debye_temperature_of_the_mean_frequency_K": 699, "widest_gap_cm-1": 0, "zero_point_energy_meV_per_atom": 67.8, "vibrational_free_energy_meV_per_atom": {"50 K": 68, "100 K": 66, "200 K": 56, "298 K": 39, "600 K": -48, "1000 K": -219}, "vibrational_entropy_J_per_K_mol_atoms": {"50 K": 1.5, "100 K": 5.2, "200 K": 13.1, "298 K": 19.9, "600 K": 34.8, "1000 K": 46.9}, "isochoric_heat_capacity_J_per_K_mol_atoms": {"50 K": 3.1, "100 K": 8.0, "200 K": 15.1, "298 K": 18.9, "600 K": 23.0, "1000 K": 24.2}, "isochoric_specific_heat_at_298_K_J_per_g_K": 0.297, "mean_on_site_force_constant_N_per_m": {"La": 176, "Ta": 481, "O": 231}, "rms_displacement_along_one_axis_at_298_K_Å": {"La": 0.08, "Ta": 0.061, "O": 0.081}, "rms_displacement_along_one_axis_at_0_K_Å": {"La": 0.035, "Ta": 0.027, "O": 0.055}, "rms_displacement_by_axis_at_298_K_Å": {"La": {"a": 0.069, "b": 0.061, "c": 0.103}, "Ta": {"a": 0.056, "b": 0.07, "c": 0.056}, "O": {"a": 0.079, "b": 0.086, "c": 0.077}}}, "ground_state": {"method": "r²SCAN", "program": "dft", "energy_above_hull_meV_per_atom": 0, "magnetic_order": "none"}, "notes_on_the_results": {"notes": ["The optical frequencies at Γ are without the shift of the longitudinal modes, which takes none above the highest.", "The zone's boundary is listed only where a wave doubles the cell. The softest mode there has 97% of its kinetic energy on Ta, and moves the atoms mostly along b. Ta moves furthest.", "The spectrum has no gap wider than 6 cm⁻¹."]}, "run_times": {"this_property": ["r²SCAN single point, 194 runs: from 29 s (52 atoms, 32 k-points) to 3.2 min (104 atoms, 16 k-points) on 16 vCPUs, summing to 3.8 h.", "r²SCAN DFPT permittivity and Born charges with their ground state (52 atoms, 18 k-points, further k-points of its own for the field's response): 1.9 min on 16 vCPUs (AMD EPYC).", "phonopy, phonon spectrum and thermal properties from given force constants (52 atoms): 28 s on 4 vCPUs (Intel Xeon).", "phonopy, phonon density of states from given force constants (52 atoms): 3 s on 4 vCPUs (Intel Xeon).", "phonopy, phonon dispersion from given force constants (52 atoms): 3 s on 4 vCPUs (Intel Xeon).", "Together these used 62 vCPU-hours."]}}